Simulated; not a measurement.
{"formula": "Pd5Au4Bi", "space_group": "P4/mmm", "property": "relaxed structure and formation energy", "method": {"name": "r²SCAN", "program": "our DFT code", "known_error": "On alloys and other crystals with few anions or none in our tests, it missed measured formation enthalpies by 0.05 eV per atom and volumes by 1.5% on average. Its competing phases and elements may have used any of our builds. Put on one zero, their energies agreed within 0.13 meV per atom in nine of ten, but about one magnetic run in fifty ended in another state."}, "notes": ["A learned potential took the relaxation's first steps, and DFT finished it. No distortion of lower symmetry was looked for, except any that an order of spins or orbitals brings, so the crystal may be unstable against one.", "The values with spin–orbit coupling rest on a further run, with no atom moved. All the others leave it out. In our tests on six compounds, our DFT code and VASP differed by 0.01 eV per atom on average in the coupling's effect on the formation energy.", "The hull is built from a list of measured and predicted phases of these elements, in the same method. Most of those were relaxed by a learned potential and then loosely by DFT, which in a few left the potential's cell as it was.", "In our tests the cohesive energies of 22 transition metals missed by 0.4 eV per atom on average, and a compound carries its elements' errors in proportion.", "Without spin–orbit coupling, which lowers free atoms of Tl, Pb, Bi and Po, the cohesive energy is too high.", "The states at the Fermi level are averaged over about 0.1 eV.", "A label such as Pd1 counts that element's sites, in the structure's order.", "The formation energy is relative to fcc Pd (ferromagnetic in r²SCAN, unlike the real metal; the moments lower that metal by about 10 meV per Pd atom), fcc Au and rhombohedral Bi.", "Our list of phases has no other structure of this formula, so none was compared."], "caution": "Some of these results are doubtful; see the notes after them.", "values": {"formation_energy_eV_per_atom": -0.114, "energy_above_hull_meV_per_atom": 50, "cohesive_energy_eV_per_atom": 3.76, "band_gap_eV": 0.0, "states_at_fermi_level_per_eV_per_atom": 0.3, "unenhanced_sommerfeld_coefficient_mJ_per_K2_per_mol_of_atoms": 0.71, "density_g_per_cm3": 14.82, "volume_Å3_per_atom": 17.13, "magnetic_order": "none", "formation_energy_with_spin_orbit_eV_per_atom": -0.095, "band_gap_with_spin_orbit_eV": 0.0, "states_at_fermi_level_with_spin_orbit_per_eV_per_atom": 0.34, "dimensions_of_bonding": 3, "is_polar": false, "nearest_neighbours_Å": {"Pd–Au": 2.79, "Pd–Bi": 2.89}, "neighbours": {"Pd1": "8 Au at 2.80 Å and 2 Pd at 2.89 Å", "Pd2": "8 Au (4 at 2.79 and 4 at 2.80 Å) and 2 Pd at 2.89 and 2.94 Å", "Pd3": "4 Au at 2.84 Å, 4 Bi at 2.89 Å and 2 Pd at 2.94 and 3.22 Å", "Au1": "8 Pd at 2.80 Å and 2 Au at 2.87 and 2.88 Å", "Au2": "8 Pd (4 at 2.79 and 4 at 2.84 Å), 1 Au at 2.87 Å and 1 Bi at 3.13 Å", "Bi": "8 Pd at 2.89 Å, 2 Au at 3.13 Å and 4 Bi at 3.39 Å"}, "lowest_mixture_of_other_formulas": [{"formula": "Pd5Au2Bi", "space_group": "I4/mmm", "share_of_atoms": 0.457, "formation_energy_eV_per_atom": -0.19, "structure_is_from": "Alexandria"}, {"formula": "Pd3Au8", "space_group": "C2/m", "share_of_atoms": 0.393, "formation_energy_eV_per_atom": -0.099, "structure_is_from": "Alexandria"}, {"formula": "Pd5Bi2", "space_group": "C2/m", "share_of_atoms": 0.15, "formation_energy_eV_per_atom": -0.256, "structure_is_from": "the Materials Project"}], "energy_above_that_mixture_meV_per_atom": 50}, "structure": {"cell": {"a": 3.393, "c": 14.882}, "sites": [["Pd", "1a", 0, 0, 0], ["Pd", "2g", 0, 0, 0.1943], ["Pd", "2g", 0, 0, 0.3917], ["Au", "2h", 0.5, 0.5, 0.0966], ["Au", "2h", 0.5, 0.5, 0.2894], ["Bi", "1d", 0.5, 0.5, 0.5]], "relaxed_in": "r²SCAN", "before_relaxation": {"source": "a calculated one from the Alexandria database", "space_group": "P4/mmm", "cell": {"a": 3.429, "c": 15.003}, "sites": [["Pd", "1a", 0, 0, 0], ["Pd", "2g", 0, 0, 0.1947], ["Pd", "2g", 0, 0, 0.3921], ["Au", "2h", 0.5, 0.5, 0.0969], ["Au", "2h", 0.5, 0.5, 0.29], ["Bi", "1d", 0.5, 0.5, 0.5]]}}, "notes_on_the_results": {"notes": ["In a separate calculation of its elastic constants at 0 K, a strain lowered the structure's energy, so it came out mechanically unstable. These values are for it undistorted.", "No lower state came from starting with parallel spins."]}, "run_times": {"relaxation_and_ground_state": ["The learned potential PET-MAD, first guess at the structure, which DFT may not use (10 atoms): 13 s on 4 vCPUs (AMD EPYC).", "Our DFT code, r²SCAN single point, 5 runs (10 atoms): from 16 s (50 k-points, spin-polarised) to 31 s (512 k-points) on 4 vCPUs (Intel Xeon), summing to 1.9 min.", "Our DFT code, r²SCAN relaxation (10 atoms, 256 k-points, 5 steps): 12 s on 16 vCPUs (Intel Xeon).", "Our DFT code, r²SCAN single point with band energies (10 atoms, 256 k-points, bands at 141 k-points): 17 s on 16 vCPUs (Intel Xeon).", "Our DFT code, r²SCAN single point with density of states (10 atoms, 98 k-points, 784-point k-mesh for the density of states): 48 s on 4 vCPUs (Intel Xeon).", "Our DFT code, r²SCAN+SOC single point with density of states (10 atoms, 98 k-points, 784-point k-mesh for the density of states): 34 s on 16 vCPUs (Intel Xeon).", "Together these used 29 vCPU-minutes."]}}